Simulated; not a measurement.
{"material": "amorphous SiO₂/largely crystalline HfO₂ with an oxide layer of 50% Al and 50% Hg", "family": "dipole layers between amorphous silica and largely crystalline hafnia", "design": {"dopant": "Hg", "codopant": "Al", "share": 50}, "added_cations_1e14_per_cm2": {"Al": 3.63, "Hg": 3.63}, "method": "Learned potentials made this structure. NEP89 quenched the two films, and PET-MAD relaxed them, and then, with every mass set to 25 u, melted the middle of the stack at 5000 K, held it at 3200 K for 4.5 ps, cooled it to 1400 K in 9 ps and then to 100 K, and relaxed it. r²SCAN at 500 eV (PAW, Γ point, dipole correction) then relaxed it for up to 12 steps, towards 0.12 eV/Å. Atoms tagged 0 stayed where the potentials put them, and those tagged 2 moved as one body. The undoped stacks' and crystalline oxides' values were calculated beforehand in the DFT code, with the same PAW files. A threshold shift is the vacuum step of a blank, which is the same stack with a layer of HfO₂, less this stack's.", "check_against_measurements": "This method missed its check: for six elements, differences between mean shifts were 0.32 V off, where 0.25 was allowed and predicting no change gives 0.44. That supports a large change's direction, and not its size. The other quantities are unchecked. Measured with Al alone, in other stacks: +40 mV for each 10¹⁴/cm² (Suarez-Segovia et al., IEEE Electron Device Letters), and +0.12 V for 0.56 nm of its oxide (Zheng et al., IEEE Transactions on Electron Devices, 2022). No measured shift was compared for Hg.", "limits": "There is no silicon channel, gate metal or fixed charge, and the layer was put at the interface by hand. The potentials have no explicit long-range electrostatics. PET-MAD's energies favour large dipoles more than r²SCAN's do, so it probably exaggerates differences between layers. The slab's free faces can set its gap. The melt's height is fixed by an assumed volume for each oxide, which the added thickness mostly repeats.", "note": "This is one small glass. Its step scatters from glass to glass by 0.6 to 1.2 V, depending on the layer, so only the mean of many is a prediction. A state's shares are as the DFT code divides it among the atoms, and another division would give other shares.", "zero_of_the_shifts": "The blank only adds HfO₂ to HfO₂, which should shift nothing, yet its vacuum step lies 0.26 ± 0.05 V from that of the stack with no layer, for an unknown cause. So the zero of these shifts is unsure by about that much, and those from the blank were mostly more negative than the measured ones.", "threshold_shift_of_all_cells_V": {"mean": -0.323, "standard_error": 0.075, "cells": 103, "mean_from_the_stack_with_no_layer": -0.052}, "r2SCAN": {"vacuum_step_hafnia_less_silica_eV": -0.374, "slab_gap_eV": 1.924, "highest_filled_state_shares": {"Si": 0.0, "O": 0.96, "Hf": 0.04, "Al": 0.0, "Hg": 0.0}, "lowest_empty_state_shares": {"Si": 0.02, "O": 0.48, "Hf": 0.04, "Al": 0.01, "Hg": 0.45}, "threshold_shift_V": -0.892, "largest_force_left_eV_per_angstrom": 0.777, "dopants": {"Al": {"effective_coordination_number": 4.2, "oxygen_bond_angstrom": 1.799, "share_of_its_oxygens_on_Si": 0.38, "share_of_its_oxygens_on_Hf": 0.62}, "Hg": {"effective_coordination_number": 2.41, "oxygen_bond_angstrom": 2.095, "share_of_its_oxygens_on_Si": 0.33, "share_of_its_oxygens_on_Hf": 0.56}}, "Si_O_Si_bridges": 43, "oxygens_on_one_Si": 10, "O_O_bonds": 0}, "structure_from_the_learned_potentials": {"cell_angstrom": [10.5, 10.5, 29.0], "elements": "Si O Si O O O O O O Si O O Si O O O Si O O O Si O O O Si O O O O O Si O Si Si Si Si Si Si O O O O O Si Si O O O Si O O Si O Si Si O O Si O Si O O O O Si O O O O O Si O O O O Hf O O O O Hf O O Hf O Hf Hf O O O O O Hf O Hf O Hf O Hf Hf Hf O Hf O Hf O Hf O Hf O O Hf O O Hf O Hf O O O O O O Hf Hf Hf Hf O O O O Hf O O O O O O O O O Hf O O Al Al O O O O Hg O Hg O Al Hg O Al O Hg O O", "tags": "110101100111101110000000111110101111000111001001001010011001101110010001122221121222121211112112111212122211222112112211121112211222222211112212111111111111111111", "positions_angstrom": [[8.41, 5.005, 13.472], [8.394, 1.167, 12.218], [9.562, 9.841, 6.686], [1.19, 8.211, 10.15], [8.583, 8.67, 6.078], [9.994, 4.609, 13.39], [2.145, 9.962, 13.053], [3.155, 3.699, 8.241], [9.185, 4.072, 5.981], [3.8, 5.169, 11.681], [3.242, 1.877, 11.85], [8.159, 6.575, 13.107], [7.494, 8.318, 9.935], [2.905, 9.26, 7.973], [3.855, 8.455, 10.324], [6.304, 2.856, 10.518], [2.526, 9.089, 9.644], [1.441, 1.63, 7.676], [7.373, 2.01, 6.16], [2.531, 6.176, 7.691], [7.741, 3.559, 6.612], [5.068, 5.57, 7.97], [2.299, 7.861, 5.75], [6.284, 1.317, 8.432], [2.179, 0.575, 11.925], [1.462, 3.064, 10.017], [10.044, 10.115, 10.777], [4.969, 4.206, 12.212], [7.486, 9.897, 10.307], [8.574, 0.166, 7.703], [5.355, 9.107, 14.353], [7.752, 3.458, 8.268], [4.843, 7.954, 11.521], [7.22, 2.353, 9.312], [6.3, 3.25, 12.088], [8.65, 0.45, 10.83], [7.122, 0.737, 7.176], [2.515, 6.272, 6.073], [0.587, 4.054, 7.696], [2.298, 0.016, 10.392], [6.109, 2.029, 13.148], [3.616, 5.428, 10.103], [2.121, 0.061, 5.772], [1.067, 1.28, 6.108], [8.729, 8.063, 13.489], [4.037, 5.784, 5.596], [10.129, 0.573, 5.773], [10.176, 8.147, 12.568], [3.575, 5.255, 8.525], [0.416, 9.106, 7.197], [7.599, 4.148, 12.367], [7.108, 8.424, 6.777], [7.832, 4.621, 14.948], [5.492, 5.781, 6.41], [1.964, 9.177, 6.647], [6.262, 7.632, 10.774], [5.007, 9.012, 12.745], [1.657, 3.068, 8.413], [7.347, 8.009, 8.336], [1.968, 2.916, 11.551], [8.988, 7.745, 10.287], [6.373, 9.893, 6.617], [4.121, 6.653, 12.237], [2.398, 4.394, 12.135], [10.27, 8.514, 10.953], [0.985, 2.749, 5.398], [1.237, 5.369, 5.525], [8.609, 1.695, 9.797], [6.233, 7.219, 6.144], [6.572, 4.59, 6.084], [0.334, 4.105, 6.096], [7.825, 9.316, 13.097], [1.161, 9.647, 19.017], [2.407, 8.184, 21.781], [0.644, 3.251, 23.596], [4.156, 7.07, 22.068], [5.902, 5.664, 21.582], [0.759, 6.893, 20.007], [6.096, 7.808, 14.924], [7.66, 0.444, 23.533], [4.358, 9.855, 17.303], [4.152, 3.255, 23.594], [0.651, 0.442, 23.539], [4.15, 1.819, 22.07], [8.454, 1.099, 14.915], [0.656, 7.068, 22.074], [9.6, 2.234, 18.581], [7.648, 3.253, 23.592], [4.13, 1.81, 19.973], [8.539, 5.747, 17.252], [10.107, 3.351, 16.69], [3.922, 9.426, 15.144], [9.399, 4.403, 23.169], [0.693, 1.303, 17.633], [5.934, 2.332, 19.233], [2.395, 0.407, 21.584], [0.013, 9.523, 17.377], [10.318, 4.538, 19.052], [7.332, 0.709, 16.6], [2.398, 4.402, 23.169], [2.447, 7.992, 19.163], [5.9, 2.935, 21.774], [9.53, 6.551, 18.836], [4.149, 5.694, 23.536], [0.646, 1.817, 22.067], [4.162, 8.502, 23.596], [7.441, 7.58, 16.484], [3.112, 0.889, 17.231], [5.901, 4.404, 23.163], [7.656, 8.503, 23.594], [5.907, 8.187, 21.773], [5.836, 6.105, 19.355], [0.596, 1.945, 19.991], [9.399, 5.663, 21.589], [1.706, 4.697, 19.651], [8.91, 0.401, 17.749], [9.409, 9.655, 23.165], [9.41, 8.185, 21.781], [5.567, 4.221, 18.987], [7.692, 6.735, 19.834], [5.896, 6.426, 17.359], [0.661, 8.5, 23.602], [7.703, 2.786, 17.334], [1.62, 3.017, 16.606], [2.326, 0.981, 19.127], [7.652, 1.819, 22.063], [5.909, 9.652, 23.164], [7.805, 2.029, 19.881], [3.678, 9.722, 19.166], [5.904, 0.41, 21.582], [7.647, 5.696, 23.541], [7.656, 7.07, 22.069], [4.153, 0.444, 23.538], [2.397, 2.931, 21.784], [9.405, 0.41, 21.578], [2.392, 5.659, 21.586], [3.234, 8.059, 17.278], [0.896, 9.793, 15.63], [4.219, 7.111, 19.977], [2.552, 5.934, 18.438], [0.65, 5.692, 23.546], [2.408, 9.653, 23.17], [5.652, 1.156, 17.64], [9.398, 2.937, 21.776], [2.128, 6.659, 16.692], [7.408, 0.577, 13.515], [2.395, 3.208, 18.51], [6.474, 9.328, 17.101], [8.881, 8.263, 17.863], [8.924, 8.012, 15.112], [4.35, 2.736, 14.596], [0.932, 1.74, 12.137], [0.813, 5.958, 14.088], [2.017, 4.946, 16.14], [2.189, 9.139, 14.64], [5.094, 4.712, 16.213], [2.026, 2.262, 14.806], [8.523, 4.147, 16.474], [2.055, 7.361, 14.932], [0.005, 1.463, 14.449], [6.168, 0.007, 14.744], [0.722, 7.476, 17.525]]}, "structure_after_r2SCAN": {"cell_angstrom": [10.5, 10.5, 29.0], "elements": "Si O Si O O O O O O Si O O Si O O O Si O O O Si O O O Si O O O O O Si O Si Si Si Si Si Si O O O O O Si Si O O O Si O O Si O Si Si O O Si O Si O O O O Si O O O O O Si O O O O Hf O O O O Hf O O Hf O Hf Hf O O O O O Hf O Hf O Hf O Hf Hf Hf O Hf O Hf O Hf O Hf O O Hf O O Hf O Hf O O O O O O Hf Hf Hf Hf O O O O Hf O O O O O O O O O Hf O O Al Al O O O O Hg O Hg O Al Hg O Al O Hg O O", "tags": "110101100111101110000000111110101111000111001001001010011001101110010001122221121222121211112112111212122211222112112211121112211222222211112212111111111111111111", "positions_angstrom": [[8.753, 5.023, 13.196], [8.538, 1.191, 12.167], [9.562, 9.841, 6.686], [1.274, 8.185, 10.074], [8.583, 8.67, 6.078], [10.346, 4.752, 12.944], [2.354, 10.049, 12.921], [3.155, 3.699, 8.241], [9.185, 4.072, 5.981], [3.942, 5.239, 11.658], [3.359, 1.915, 11.57], [8.387, 6.589, 12.954], [7.55, 8.314, 9.917], [2.905, 9.26, 7.973], [3.934, 8.524, 10.293], [6.336, 2.83, 10.516], [2.585, 9.085, 9.599], [1.441, 1.63, 7.676], [7.373, 2.01, 6.16], [2.531, 6.176, 7.691], [7.741, 3.559, 6.612], [5.068, 5.57, 7.97], [2.299, 7.861, 5.75], [6.284, 1.317, 8.432], [2.301, 0.623, 11.765], [1.433, 3.13, 10.017], [10.118, 10.125, 10.674], [5.194, 4.384, 12.167], [7.538, 9.894, 10.296], [8.574, 0.166, 7.703], [5.53, 9.188, 14.24], [7.752, 3.458, 8.268], [4.924, 7.999, 11.469], [7.235, 2.344, 9.294], [6.492, 3.399, 12.014], [8.714, 0.447, 10.765], [7.122, 0.737, 7.176], [2.515, 6.272, 6.073], [0.587, 4.054, 7.696], [2.286, 0.037, 10.266], [6.336, 2.256, 13.178], [3.655, 5.466, 10.096], [2.121, 0.061, 5.772], [1.067, 1.28, 6.108], [8.956, 8.051, 13.364], [4.037, 5.784, 5.596], [10.129, 0.573, 5.773], [10.388, 8.182, 12.461], [3.575, 5.255, 8.525], [0.416, 9.106, 7.197], [7.871, 4.201, 12.111], [7.108, 8.424, 6.777], [8.317, 4.559, 14.666], [5.492, 5.781, 6.41], [1.964, 9.177, 6.647], [6.334, 7.607, 10.756], [5.148, 9.086, 12.647], [1.657, 3.068, 8.413], [7.347, 8.009, 8.336], [2.079, 2.991, 11.485], [9.057, 7.753, 10.243], [6.373, 9.893, 6.617], [4.165, 6.738, 12.214], [2.591, 4.393, 12.136], [10.363, 8.524, 10.847], [0.985, 2.749, 5.398], [1.237, 5.369, 5.525], [8.635, 1.691, 9.745], [6.233, 7.219, 6.144], [6.572, 4.59, 6.084], [0.334, 4.105, 6.096], [8.035, 9.282, 12.961], [1.417, 9.758, 18.857], [2.647, 8.294, 21.603], [0.884, 3.36, 23.418], [4.396, 7.18, 21.89], [6.142, 5.774, 21.404], [0.984, 6.952, 19.803], [6.266, 7.903, 14.849], [7.9, 0.554, 23.355], [4.626, 10.016, 17.16], [4.392, 3.364, 23.416], [0.891, 0.551, 23.361], [4.39, 1.929, 21.891], [8.768, 0.934, 14.869], [0.896, 7.177, 21.896], [9.813, 2.402, 18.575], [7.888, 3.363, 23.414], [4.319, 1.903, 19.812], [8.895, 5.869, 17.003], [10.735, 3.676, 16.186], [4.099, 9.565, 15.014], [9.639, 4.513, 22.991], [0.889, 1.462, 17.46], [6.103, 2.432, 19.177], [2.635, 0.517, 21.406], [0.224, 9.663, 17.269], [10.499, 4.545, 18.856], [7.664, 0.857, 16.587], [2.638, 4.512, 22.991], [2.697, 8.08, 18.99], [6.14, 3.045, 21.596], [9.736, 6.618, 18.694], [4.389, 5.804, 23.357], [0.886, 1.927, 21.889], [4.403, 8.612, 23.418], [7.726, 7.714, 16.363], [3.343, 1.049, 17.104], [6.141, 4.514, 22.985], [7.896, 8.613, 23.416], [6.147, 8.297, 21.594], [6.091, 6.159, 19.314], [0.883, 2.056, 19.84], [9.639, 5.773, 21.41], [1.893, 4.811, 19.503], [9.148, 0.479, 17.782], [9.649, 9.765, 22.987], [9.65, 8.295, 21.603], [5.806, 4.304, 18.836], [7.934, 6.801, 19.65], [6.292, 6.512, 17.275], [0.901, 8.61, 23.423], [8.329, 2.895, 17.079], [2.03, 2.911, 16.489], [2.558, 1.066, 19.037], [7.892, 1.929, 21.885], [6.149, 9.762, 22.986], [8.038, 2.185, 19.691], [3.943, 9.819, 18.994], [6.144, 0.52, 21.404], [7.887, 5.806, 23.363], [7.896, 7.18, 21.89], [4.393, 0.554, 23.36], [2.637, 3.041, 21.606], [9.645, 0.52, 21.4], [2.633, 5.769, 21.408], [3.523, 8.155, 17.1], [1.079, 9.986, 15.451], [4.438, 7.169, 19.776], [2.697, 6.034, 18.219], [0.89, 5.802, 23.368], [2.648, 9.762, 22.992], [5.93, 1.372, 17.492], [9.638, 3.047, 21.598], [2.338, 6.832, 16.505], [7.728, 0.46, 13.485], [2.639, 3.356, 18.366], [6.732, 9.489, 16.959], [9.12, 8.37, 17.75], [9.176, 8.047, 14.971], [4.464, 2.19, 14.009], [1.094, 1.803, 12.162], [1.072, 6.086, 13.807], [2.803, 5.054, 15.839], [2.377, 9.262, 14.523], [4.682, 5.602, 16.387], [2.587, 2.325, 14.673], [9.063, 4.279, 16.198], [2.206, 7.486, 14.771], [0.269, 1.364, 14.269], [6.34, 0.093, 14.552], [0.966, 7.648, 17.319]]}, "run_times": ["melt and quench of 2 cells with the learned potential PET-MAD, 64 runs (162 atoms): 2,296 to 6,358 s each on 4 vCPUs (AMD EPYC, Intel Xeon).", "r²SCAN relaxation, 126 runs (162 atoms): 115 to 1,462 s each on 16 vCPUs (AMD EPYC, Intel Xeon).", "HSE06 single point, 4 runs (162 atoms): 617 to 666 s each on 16 vCPUs (AMD EPYC)."]}